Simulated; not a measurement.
{"formula": "K2SiS3", "space_group": "C2/m", "property": "Bader charges", "method": {"name": "r²SCAN+rVV10, with Bader's analysis of the density", "program": "our DFT code", "known_error": "In our tests on over 100 crystals, our DFT code's and VASP's mean charges of an element differed by 0.01 e in the median, and by about 0.3 e at most, in perchlorates, where our DFT code's match a calculation with all the electrons."}, "notes": ["A Bader charge is not an oxidation state: in a salt it's usually smaller, and in an alloy it also counts how the atoms share the space.", "Our own script averages the atoms' charges, and gives any maximum of the density on a bond between two like atoms of a non-metal or metalloid to those atoms.", "The remaining notes are on the crystal's structure and ground state.", "The gap in r²SCAN+rVV10 is typically 20 to 30% too narrow, by our tests."], "values": {"mean_charges_e": {"K": 0.83, "Si": 2.69, "S": -1.45}, "mean_basin_volumes_Å3": {"K": 21.7, "Si": 5.9, "S": 36.6}}, "structure": {"cell": {"a": 12.833, "b": 6.613, "c": 9.18, "beta": 125.23}, "sites": [["K", "4i", 0.0824, 0, 0.3657], ["K", "4i", 0.3101, 0, 0.1884], ["Si", "4i", 0.3807, 0, 0.8168], ["S", "4g", 0, 0.2551, 0], ["S", "4i", 0.2039, 0, 0.7763], ["S", "4i", 0.3845, 0, 0.5942]], "relaxed_in": "r²SCAN+rVV10", "starting_structure": "a calculated one, made by putting other elements into a structure from the Materials Project or the Crystallography Open Database and relaxing it with the learned potential PET-OMat"}, "ground_state": {"method": "r²SCAN+rVV10", "program": "our DFT code", "energy_above_hull_meV_per_atom": 0, "magnetic_order": "none"}, "run_times": {"this_property": ["Our DFT code, r²SCAN+rVV10 single point with Bader charges (12 atoms, 120 k-points): 11 s on 16 vCPUs (Intel Xeon)."]}}